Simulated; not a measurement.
{"formula": "C7H15NO10Zn", "space_group": "P-1", "property": "band gap", "method": {"name": "HSE06, without phonons or spin–orbit coupling, but for the values that name the coupling", "program": "dft", "known_error": "In our tests on crystals of molecules or rare-gas atoms, HSE06's gap was 2 to 4.6 eV narrower than our G₀W₀'s and 3.8 narrower than one measured band gap, though 0.3 above one edge of absorption."}, "notes": ["Coordinates of k are in the reciprocal axes of the conventional cell."], "values": {"band_gap_eV": 4.6, "gap_type": "indirect", "valence_top_at": "Γ", "conduction_bottom_at": "zone-boundary point k = (0.5, −0.5, 0)", "least_direct_gap_eV": 4.69, "least_direct_gap_at": "zone-boundary point k = (0.5, −0.5, 0)", "band_gap_with_spin_orbit_eV": 4.6}, "structure": {"cell": {"a": 6.729, "b": 8.153, "c": 11.359, "alpha": 107.75, "beta": 98.26, "gamma": 101.61}, "sites": [["N", "2i", 0.0809, 0.3638, 0.236], ["H", "2i", 0.0152, 0.2666, 0.7622], ["H", "2i", -0.0003, 0.7001, 0.9575], ["H", "2i", -0.001, 0.7193, 0.3717], ["H", "2i", 0.1092, 0.8721, 0.5901], ["H", "2i", 0.2671, 0.555, 0.0325], ["H", "2i", 0.274, 0.7624, 0.1071], ["H", "2i", 0.301, 0.2966, 0.9416], ["H", "2i", 0.3234, 0.0673, 0.8032], ["H", "2i", 0.3358, 0.4151, 0.8553], ["H", "2i", 0.3604, 0.09, 0.2807], ["H", "2i", 0.3536, 0.5074, 0.6889], ["H", "2i", 0.3892, 0.1461, 0.5378], ["H", "2i", 0.4896, 0.3482, 0.1775], ["H", "2i", 0.4918, 0.0517, 0.6222], ["H", "2i", 0.4792, 0.7607, 0.5967], ["Zn", "2i", 0.308, 0.6108, 0.2851], ["C", "2i", 0.0302, 0.7421, 0.8785], ["C", "2i", 0.0534, 0.3158, 0.3366], ["C", "2i", 0.0912, 0.838, 0.6735], ["C", "2i", 0.1753, 0.9013, 0.8979], ["C", "2i", 0.1892, 0.4398, 0.4618], ["C", "2i", 0.2083, 0.9471, 0.7924], ["C", "2i", 0.2844, 0.0247, 0.0294], ["O", "2i", 0.0833, 0.7604, 0.3178], ["O", "2i", 0.169, 0.4021, 0.559], ["O", "2i", 0.2385, 0.3725, 0.9031], ["O", "2i", 0.2922, 0.649, 0.116], ["O", "2i", 0.2674, 0.9687, 0.1201], ["O", "2i", 0.3155, 0.577, 0.4614], ["O", "2i", 0.3822, 0.1797, 0.0406], ["O", "2i", 0.4167, 0.1246, 0.3723], ["O", "2i", 0.4444, 0.1604, 0.6256], ["O", "2i", 0.462, 0.5261, 0.7643]], "relaxed_in": "r²SCAN+rVV10", "starting_structure": "a measured one from the Crystallography Open Database"}, "ground_state": {"method": "r²SCAN+rVV10", "program": "dft", "energy_above_hull_meV_per_atom": 84, "band_gap_eV": 3.39, "magnetic_order": "none"}, "notes_on_the_results": {"notes": ["Spin–orbit coupling doesn't change the gap in r²SCAN on this structure, and so is taken not to change HSE06's.", "The remaining notes are on the crystal's structure and ground state.", "Its volume ends 7% smaller than in the measured structure from which it began. The calculation leaves out thermal and zero-point expansion."]}, "run_times": {"this_property": ["HSE06 single point with band energies (68 atoms, 12 k-points, bands at 8 k-points): 41 s on 16 vCPUs (Intel Xeon).", "r²SCAN single point, 2 runs (68 atoms): 12 s (24 k-points) and 34 s (72 k-points) on 16 vCPUs (Intel Xeon).", "r²SCAN single point with band energies, 3 runs (68 atoms, 24 k-points): from 17 s (bands at 77 k-points) to 38 s (bands at 110 k-points) on 16 vCPUs, summing to 75 s.", "r²SCAN+SOC single point with band energies (68 atoms, 24 k-points, with a search for the band edges over many further k-points): 53 s on 16 vCPUs (Intel Xeon).", "Together these used 57 vCPU-minutes.", "Of these, the runs added for a study of the band edges with spin–orbit coupling (methods run: r²SCAN, r²SCAN+SOC) used 46 vCPU-minutes.", "A calculation may also rest on runs that weren't added for it."]}}